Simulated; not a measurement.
{"formula": "ThAs", "space_group": "Fm-3m", "property": "electron–phonon coupling and superconductivity", "method": {"name": "Harmonic phonons and their coupling to the electrons by linear response in r²SCAN, without spin–orbit coupling, and then the isotropic Eliashberg equations, with an assumed μ* of 0.13, the conventional value (arXiv:cond-mat/9604124), which we take at the phonons' root mean square energy", "program": "dft", "known_error": "In our tests on 39 superconductors it gave 0.3 to 5.5 times the measured transition temperature, and typically 1.3 times, on 20 its λ was typically 1.5 times the value inferred from experiment, and a few metals that hardly superconduct, or don't, got transitions of up to 12 K."}, "notes": ["The mesh of phonons stands for a supercell 13 Å wide. The electrons' smearing of 0.4 eV, with which the phonons were calculated, can hide a weak charge-density wave. For the sums over the Fermi surface, the phonons and their coupling were interpolated onto a much denser mesh.", "A transition temperature of zero means that none was found down to 0.1 K.", "Our own script gets the gap at 0 K, which is Δ and not 2Δ, from the isotropic transition by Mitrović's fit, the coherence length from that gap, and the penetration depth from λ and the plasma energy, as means over directions for a crystal without defects."], "caution": "Some of these results are doubtful; see the notes after them.", "structure": {"cell": {"a": 5.992}, "sites": [["Th", "4a", 0, 0, 0], ["As", "4b", 0.5, 0.5, 0.5]], "relaxed_in": "r²SCAN+rVV10", "starting_structure": "a measured one from the Crystallography Open Database"}, "values": {"electron_phonon_coupling_lambda": 0.4, "lambda_by_the_element_that_moves": {"Th": 0.28, "As": 0.12}, "three_lowest_branches_share_of_lambda_percent": 75, "most_strongly_coupled_share_of_the_zone_that_gives_half_of_lambda_percent": 43, "superconducting_temperature_K": 0.23, "superconducting_temperature_at_other_mu_star_K": {"0.10": 0.55, "0.16": 0}, "superconducting_temperature_anisotropic_K": 0.33, "superconducting_temperature_by_mcmillans_formula_K": 0.27, "superconducting_temperature_by_allen_and_dynes_formula_K": 0.27, "superconducting_gap_meV": 0.036, "london_penetration_depth_nm": 44, "coherence_length_nm": 2600, "sommerfeld_coefficient_with_phonon_enhancement_mJ_per_K2_per_mol_of_formula_units": 5.0, "states_of_both_spins_at_fermi_level_per_eV_per_atom": 0.75, "plasma_energy_eV": 5.4, "root_mean_square_fermi_speed_1e6_m_per_s": 0.63, "coupling_weighted_logarithmic_mean_phonon_energy_meV": 12, "coupling_weighted_root_mean_square_phonon_energy_meV": 14, "lambda_times_mean_square_phonon_energy_meV2": 83, "phonon_energy_below_which_half_of_lambda_lies_meV": 11, "highest_phonon_energy_meV": 24}, "ground_state": {"method": "r²SCAN+rVV10", "program": "dft", "energy_above_hull_meV_per_atom": 0, "magnetic_order": "none"}, "notes_on_the_results": {"notes": ["The values aren't for the structure given, but for the one to which it relaxes again in r²SCAN without dispersion forces, where its volume is 1.0% larger.", "The density of states is averaged over much less than 0.1 eV, and a mean over that range differs from it.", "The anisotropic transition temperature is from equations that let the gap vary over the Fermi surface, and follow the density of states away from the Fermi level. At a quarter of that temperature, the middle 90% of the states at the Fermi level have gaps of 0.038 to 0.063 meV, a spread of 53% of their mean. With a transition under 1 K, that spread is unsure, and isn't among the values.", "With an eighth of the points on the mesh for the Fermi surface, λ comes out within 1%, and the transition within 0.1 K. The density of states on the mesh for the Fermi surface is 4% above the converged one, so λ is probably about as much too high. The figure that is given for the states at the Fermi level is the converged one, and not the mesh's. The phonons' own mesh wasn't refined. The phonons were calculated directly at none of the wavevectors that would double the primitive cell, so an instability there could be missed.", "The Fermi level lies on a narrow peak, where the density of states is 25% above its mean over about 0.2 eV either way. The smeared phonons don't feel that peak, and scattering would wash it out, so λ may be too high. Spin–orbit coupling is left out, which may matter with Th."]}, "run_times": {"this_property": ["r²SCAN single point (2 atoms, 6×6×6 k-mesh): 4 s on 4 vCPUs (Intel Xeon).", "r²SCAN relaxation, 2 runs (2 atoms): 8 s (16×16×16 k-mesh, 2 steps) and 10 s (12×12×12 k-mesh, 4 steps) on 4 vCPUs (Intel Xeon).", "r²SCAN DFPT electron–phonon coupling with its ground state, Boltzmann resistivity and Eliashberg equations (2 atoms, 9×9×9 k-mesh, 3×3×3 q-mesh, 24×24×24 fine k- and q-mesh): 1.8 min on 16 vCPUs (AMD EPYC).", "Together these used 31 vCPU-minutes."]}}